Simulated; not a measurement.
{"formula": "Y3Si6N11", "space_group": "P4bm", "property": "surface energy and band edges", "of": {"face": "(1 1 0)", "terminations": ["Y2Si2N4, with 2 N at 1.38 Å beneath it as cut", "2 N, with 2 Si at 0.10 Å beneath it as cut"]}, "method": {"name": "r²SCAN on a slab, with HSE06 for the band edges that are marked so", "program": "dft", "known_error": "We haven't tested such a face's values against measurement."}, "notes": ["The surface stress is rough: in our test on one face of a metal, it went from 0.8 to 1.9 N/m with the mesh and the thickness.", "The cut breaks 10.3 Y–N (2.34 to 2.90 Å) and 7.4 Si–N (1.67 to 1.75 Å) bonds per nm², for the two new faces together.", "The slab's two sides differ, so its energy and stress are their means, and any pair of numbers is in the order of the terminations.", "The slab is bare and stoichiometric. A learned potential (PET-OMat) chose its cut and starting positions, from which r²SCAN relaxed it, with its middle held. A reconstruction may have been missed.", "The remaining notes are on the crystal's structure and ground state.", "The gap in r²SCAN is typically 20 to 30% too narrow, by our tests."], "caution": "Some of these results are doubtful; see the notes after them.", "structure": {"cell": {"a": 9.9, "c": 4.85}, "sites": [["Y", "2a", 0, 0, 0], ["Y", "4c", 0.1826, 0.6826, 0.0128], ["Si", "4c", 0.3809, 0.8809, 0.07], ["Si", "8d", 0.0798, 0.2083, 0.5579], ["N", "2b", 0.5, 0, 0.1012], ["N", "4c", 0.3476, 0.8476, 0.7218], ["N", "8d", 0.0791, 0.2235, 0.2036], ["N", "8d", 0.0793, 0.8189, 0.6799]], "relaxed_in": "r²SCAN", "starting_structure": "a calculated one from the Materials Project", "slab": {"atoms": 120, "thickness_A": 21.0, "surface_cell": {"a": 4.85, "b": 14.0, "gamma": 90.0}}}, "values": {"mean_surface_energy_J_per_m2": 2.44, "ionisation_energy_eV": null, "electron_affinity_eV": null, "mean_tensile_surface_stress_averaged_over_directions_N_per_m": -0.3, "outer_atoms_move_out_from_slab_middle_A": [{"Y": -0.22, "Si": -0.11, "N": {"least": -0.33, "greatest": 0.2}}, {"N": -0.17}]}, "ground_state": {"method": "r²SCAN", "program": "dft", "energy_above_hull_meV_per_atom": 0, "magnetic_order": "none"}, "notes_on_the_results": {"notes": ["Once relaxed, the slab seems to have an electric field inside, which tilts its levels from one face to the other. So its levels are unreliable, and aren't given as values.", "The slab has no gap, because its faces have states of their own or charge passes between them. Moments or a larger reconstruction could open a gap and lower the energy.", "The surface stress isn't converged with thickness: a thinner slab gives -0.8 N/m."]}, "run_times": {"this_property": ["The learned potential PET-OMat, first guess at the structure, which DFT may not use (40 atoms): 13 s on 4 vCPUs (AMD EPYC).", "The learned potential PET-OMat, screening and relaxations of candidate slabs, 4 runs: from 2.1 min (at most 128 atoms, 1 face) to 9.4 min (at most 128 atoms, 7 faces) on 16 vCPUs, summing to 23 min.", "r²SCAN single point, 18 runs: from 17 s (80 atoms, 6 k-points, cell with vacuum) to 6.4 min (200 atoms, 25 k-points, cell with vacuum) on 16 vCPUs (AMD EPYC), summing to 31 min.", "r²SCAN single point, 3 runs (40 atoms): from 26 s (45 k-points) to 33 s (40 k-points) on 4 vCPUs (AMD EPYC), summing to 88 s.", "r²SCAN relaxation in a fixed cell, 7 runs (cell with vacuum): from 35 s (80 atoms, 8 k-points, 6 steps) to 3.0 min (120 atoms, 24 k-points, 6 steps) on 16 vCPUs (AMD EPYC), summing to 9.9 min.", "r²SCAN single point with band energies, 2 runs (cell with vacuum): 2.1 min (120 atoms, 15 k-points, bands at 22 k-points) and 2.6 min (200 atoms, 9 k-points, bands at 10 k-points) on 16 vCPUs (AMD EPYC).", "r²SCAN single point with band energies, 2 runs (40 atoms, bands at 1 k-point): 14 s (12 k-points) and 29 s (45 k-points) on 4 vCPUs (AMD EPYC).", "HSE06 single point with band energies (40 atoms, 12 k-points, bands at 1 k-point): 26 s on 16 vCPUs (AMD EPYC).", "HSE06 single point, 3 runs (cell with vacuum): from 1.8 min (80 atoms, 6 k-points) to 3.7 min (80 atoms, 10 k-points) on 16 vCPUs (AMD EPYC), summing to 9.2 min.", "Together these used 21 vCPU-hours.", "These runs were for 4 cuts of its faces together."]}}